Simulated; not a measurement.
{"formula": "LiCmTe2", "space_group": "R-3m", "property": "relaxed structure and formation energy", "method": {"name": "r²SCAN+rVV10", "program": "dft", "known_error": "On compounds of Pa to Cm in our tests, with or without rVV10, it missed over 50 measured formation enthalpies by 0.07 to 0.08 eV per atom and 147 volumes by 2.2% on average."}, "notes": ["DFT took every step of the relaxation. No distortion of lower symmetry was looked for, except any that an order of spins or orbitals brings, so the crystal may be unstable against one.", "The values with spin–orbit coupling rest on a further run, with no atom moved and the spins started along c. All the others leave it out. With Pa to Cm we haven't tested the coupling's effect on the formation energy against measurement, and it can differ much between functionals and between programs.", "The hull is built from a list of measured and predicted phases of these elements, in the same method. Most of those were relaxed by a learned potential and then loosely by DFT, which in a few left the potential's cell as it was.", "In our tests the cohesive energies of Th to Cm missed by up to 1 eV per atom.", "The density takes Cm's mass number as 247.", "Nearly all the compounds of Cm from which the hull is built are copies of like elements' compounds, so a missing competing phase is likelier than usual.", "Curium has no stable isotope, so this crystal is radioactive.", "Its gap is called direct or indirect in the zone of the magnetic cell, which is twice as large as the crystal's primitive cell and folds its bands.", "The gap in r²SCAN+rVV10 is typically 20 to 30% too narrow, by our tests.", "With spin–orbit coupling a gap in r²SCAN+rVV10 is usually too narrow, so it needn't be nearer the real one than the gap without.", "r²SCAN+rVV10 can choose the wrong magnetic order, or give one to a crystal that really has none."], "structure": {"cell": {"a": 4.394, "c": 21.098}, "sites": [["Li", "3a", 0, 0, 0], ["Cm", "3b", 0, 0, 0.5], ["Te", "6c", 0, 0, 0.253]], "relaxed_in": "r²SCAN+rVV10", "before_relaxation": {"source": "a guess, made by putting other elements into another crystal's structure, with its cell estimated from like compounds, by learned potentials and a fit to DFT's volumes", "space_group": "R-3m", "cell": {"a": 4.417, "c": 20.885}, "sites": [["Li", "3a", 0, 0, 0], ["Cm", "3b", 0, 0, 0.5], ["Te", "6c", 0, 0, 0.2531]]}}, "values": {"formation_energy_eV_per_atom": -1.433, "energy_above_hull_meV_per_atom": 0, "cohesive_energy_eV_per_atom": 4.13, "band_gap_eV": 1.32, "gap_is_direct": false, "least_direct_gap_eV": 1.58, "density_g_per_cm3": 7.19, "volume_Å3_per_atom": 29.39, "magnetic_order": "antiferromagnetic", "kind_of_order_is_decided_in_this_method": true, "net_moment_μB_per_formula_unit": 0.0, "formation_energy_with_spin_orbit_eV_per_atom": -1.414, "band_gap_with_spin_orbit_eV": 0.99, "dimensions_of_bonding": 3, "is_polar": false, "nearest_neighbours_Å": {"Li–Te": 3.05, "Cm–Te": 3.12}, "neighbours": {"Li": "6 Te at 3.05 Å [LiTe₆ octahedron]", "Cm": "6 Te at 3.12 Å [CmTe₆ octahedron]", "Te": "3 Li at 3.05 Å and 3 Cm at 3.12 Å"}, "lowest_mixture_of_other_formulas": [{"formula": "Cm2Te3", "space_group": "Pnma", "share_of_atoms": 0.625, "formation_energy_eV_per_atom": -1.562, "structure_is_by_analogy": true}, {"formula": "Li2Te", "space_group": "Fm-3m", "share_of_atoms": 0.375, "formation_energy_eV_per_atom": -1.178, "structure_is_from": "the Materials Project"}], "energy_above_that_mixture_meV_per_atom": -15}, "notes_on_the_results": {"notes": ["Through its 6 Te, Li shares edges with 6 Li and 6 Cm, and corners with 6 Cm. Through its 6 Te, Cm shares edges with 6 Li and 6 Cm, and corners with 6 Li.", "The formation energy is relative to bcc Li, antiferromagnetic distorted double hcp Cm and trigonal Te.", "Another structure of this formula, one built by analogy with a form of LiSmSe₂, in space group I4_1/amd, lies 21 meV per atom above the crystal.", "The relaxed crystal is itself among the listed phases, one built by analogy with a form of NaSmTe₂."]}, "run_times": {"relaxation_and_ground_state": ["r²SCAN+rVV10 single point, 5 runs (spin-polarised): from 17 s (4 atoms, 200 k-points, light settings) to 32 s (4 atoms, 392 k-points) on 4 vCPUs (Intel Xeon), summing to 1.8 min.", "r²SCAN+rVV10 single point, 3 runs (8 atoms, spin-polarised): from 11 s (100 k-points, light settings) to 41 s (196 k-points) on 16 vCPUs (Intel Xeon), summing to 66 s.", "r²SCAN+rVV10 relaxation (4 atoms, 196 k-points, spin-polarised, 5 steps): 64 s on 4 vCPUs (Intel Xeon).", "r²SCAN+rVV10 single point with band energies, 3 runs (8 atoms, 196 k-points, spin-polarised): from 28 s (bands at 10 k-points) to 51 s (bands at 97 k-points) on 16 vCPUs (Intel Xeon), summing to 1.8 min.", "r²SCAN+rVV10 single point with band energies (8 atoms, 30 k-points, bands at 11 k-points, spin-polarised): 37 s on 4 vCPUs (Intel Xeon).", "r²SCAN+rVV10+SOC single point with band energies, 2 runs (8 atoms, 30 k-points): 67 s (bands at 11 k-points) and 5.2 min (with a search for the band edges over many further k-points) on 16 vCPUs (Intel Xeon).", "Together these used 2.7 vCPU-hours."]}}